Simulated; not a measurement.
{"formula": "K2MgZrSe4", "space_group": "P2/m", "property": "refractive index and optical absorption", "method": {"name": "r²SCAN+rVV10 by independent particles, moved to HSE06's gap, without excitons, local fields, phonons or spin–orbit coupling", "program": "dft", "known_error": "In our tests on 54 crystals with direct gaps over 1.2 eV, it missed the refractive index measured below the gap by 3% on average, while Abbe numbers were about a quarter too high, and absorption near the edge was often only half the measured."}, "notes": ["The onsets share the error of HSE06's gap. In our tests on 150 semiconductors to which it gave 1 to 4 eV, HSE06 missed the measured gap by 0.3 eV on average, and was up to about 1 eV too narrow in ionic ones.", "The remaining notes are on the crystal's structure and ground state.", "The gap in r²SCAN+rVV10 is typically 20 to 30% too narrow, by our tests."], "caution": "Some of these results are doubtful; see the notes after them.", "values": {"refractive_index_at_long_wavelengths": 2.5, "electronic_permittivity": 6.27, "refractive_index_at_589_nm": 2.67, "refractive_index_at_589_nm_by_polarisation": {"along b": 2.53, "at 29° from c": 2.53, "at 12° from a": 2.94}, "birefringence_at_long_wavelengths": 0.264, "birefringence_at_589_nm": 0.407, "abbe_number": null, "onset_of_direct_absorption_at_1_per_μm_eV": 1.63, "onset_above_band_gap_eV": 0.05, "onset_of_direct_absorption_at_10_per_μm_eV": 2.78, "direct_absorption_at_589_nm_per_μm": 1.7, "efficiency_of_an_ideal_solar_cell_0.5_μm_thick_by_direct_absorption_percent": 26.1}, "structure": {"cell": {"a": 6.924, "b": 3.983, "c": 7.846, "beta": 107.21}, "sites": [["K", "1a", 0, 0, 0], ["K", "1e", 0.5, 0.5, 0], ["Mg", "1f", 0, 0.5, 0.5], ["Zr", "1g", 0.5, 0, 0.5], ["Se", "2m", 0.2379, 0, 0.6943], ["Se", "2n", 0.2732, 0.5, 0.2991]], "relaxed_in": "r²SCAN+rVV10", "starting_structure": "a calculated one from the Alexandria database"}, "ground_state": {"method": "r²SCAN+rVV10", "program": "dft", "energy_above_hull_meV_per_atom": 0, "magnetic_order": "none"}, "notes_on_the_results": {"notes": ["Every transition is moved up by 0.46 eV, which makes the least direct gap 1.58 eV, as in HSE06. That is also its band gap.", "The transition across r²SCAN+rVV10's least direct gap, at Γ, is weak: its Kane energy 2|p|²/m is 0.48 eV, as a mean over polarisations. That is summed over the 2 transitions within about 0.03 eV of the lowest. The first transition at that point whose mean Kane energy is 1 eV or more lies 1.16 eV higher.", "Some polarisation reaches 1 per μm at 1.60 eV, and at 2.73 eV all of them do, a spread of 1.12 eV. The first polarisation lies along b and the last at 11° from c, 90° apart. In between, the strongest absorption falls back to 1.5 per μm, at 2.28 eV.", "Up to 9 eV, the mean ε₂, smoothed by 0.1 eV, has peaks of 1.3 at 1.9 eV, 8.9 at 3.0 eV and 7.4 at 6.2 eV.", "Light of 589 nm lies above the direct gap, so the index there is the real part of a complex one, which we haven't tested and which can change fast with the wavelength. The mean index rises by 0.3763 from 656 to 486 nm, for an Abbe number of 4.5, which doesn't count, since the crystal absorbs at or near those wavelengths.", "Sunlight (AM1.5G) offers 26.2 mA/cm² above the band gap of 1.58 eV, of which a film 500 nm thick on a mirror, with no reflection at its front, absorbs 22.1. With only the radiative loss of a perfect absorber with that gap, a film's efficiency would be 26.1%.", "Spin–orbit coupling, which is left out, narrows the least direct gap by 0.15 eV, and may move the onsets by as much. The absorption at 589 nm could then be much stronger."]}, "run_times": {"this_property": ["HSE06 single point with band energies (8 atoms, 72 k-points, bands at 6 k-points): 30 s on 16 vCPUs (Intel Xeon).", "r²SCAN+rVV10 single point with independent-particle optics (8 atoms, 80 k-points, 95 bands, k·p interpolation between the k-points): 51 s on 4 vCPUs (Intel Xeon).", "r²SCAN+rVV10 single point with independent-particle optics (8 atoms, 80 k-points, 1 k-point for the optics, 18 empty bands): 40 s on 4 vCPUs (Intel Xeon).", "Together these used 14 vCPU-minutes."]}}